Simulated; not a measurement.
{"formula": "Ca2CuWO6", "space_group": "P2_1/c", "property": "relaxed structure and formation energy", "method": {"name": "r²SCAN+U (U = 3 eV on Cu and 3 eV on W)", "program": "dft", "known_error": "On oxides, oxysalts and halides of mono- and divalent Cu in our tests, each left out of the fit of its elements' energies, it missed measured formation enthalpies by 0.02 eV per atom on average. Its competing phases and elements may have used one too. Put on one zero, their energies agreed within 0.13 meV per atom in nine of ten, but about one magnetic run in fifty ended in another state."}, "notes": ["A learned potential took the relaxation's first steps, and DFT finished it. No distortion of lower symmetry was looked for, except any that an order of spins or orbitals brings, so the crystal may be unstable against one.", "The values with spin–orbit coupling rest on a further run, with no atom moved and the spins started along c. All the others leave it out.", "The hull is built from a list of measured and predicted phases of these elements, in the same method. Most of those were relaxed by a learned potential and then loosely by DFT, which in a few left the potential's cell as it was.", "The energies of the metals with a U, and of O₂, F₂ and Cl₂, each have a shift that is fitted to measured formation enthalpies.", "A label such as O1 counts that element's sites, in the structure's order.", "The formation energy is relative to fcc Ca, Cu's fitted energy, W's fitted energy and O₂'s fitted energy.", "Its gap is called direct or indirect in the zone of the magnetic cell, which is twice as large as the crystal's primitive cell and folds its bands.", "The formation energy isn't corrected for spin–orbit coupling.", "In our tests on ten oxides and oxychlorides of divalent Cu, the gap in r²SCAN with a U missed measured ones by 0.4 eV on average, and was from 1.0 too narrow to 0.4 too wide.", "r²SCAN+U can choose the wrong magnetic order, or give one to a crystal that really has none."], "caution": "Some of these results are doubtful; see the notes after them.", "values": {"formation_energy_eV_per_atom": -2.5, "energy_above_hull_meV_per_atom": 40, "band_gap_eV": 1.86, "gap_is_direct": false, "least_direct_gap_eV": 1.92, "density_g_per_cm3": 6.05, "volume_Å3_per_atom": 11.62, "magnetic_order": "antiferromagnetic", "kind_of_order_is_decided_in_this_method": true, "net_moment_μB_per_formula_unit": 0.0, "band_gap_with_spin_orbit_eV": 1.85, "dimensions_of_bonding": 3, "is_polar": false, "nearest_neighbours_Å": {"W–O": 1.91, "Cu–O": 1.93, "Ca–O": 2.32}, "neighbours": {"Ca": "8 O at 2.32 to 2.63 Å [1 more O at 3.23 Å]", "Cu": "6 O (2 at 1.93 and 4 at 2.19 Å, the nearest two 180° apart) [CuO₆ octahedron, uneven bonds, angles 86 to 94°]", "W": "6 O (4 at 1.91 and 2 at 1.94 Å) [WO₆ octahedron]", "O1": "1 W at 1.91 Å, 1 Cu at 2.19 Å and 3 Ca (1 at 2.32, 1 at 2.59 and 1 at 2.62 Å)", "O2": "1 W at 1.91 Å, 1 Cu at 2.19 Å and 3 Ca (1 at 2.36, 1 at 2.60 and 1 at 2.63 Å)", "O3": "1 Cu at 1.93 Å, 1 W at 1.94 Å (Cu–O–W 148°) and 2 Ca at 2.35 and 2.40 Å"}, "shortest_distances_of_other_pairs_Å": {"Ca–Cu": 3.12, "Ca–W": 3.13, "Cu–W": 3.72, "Ca–Ca": 3.77}, "lowest_mixture_of_other_formulas": [{"formula": "Ca3WO6", "space_group": "R-3", "share_of_atoms": 0.5, "formation_energy_eV_per_atom": -3.064, "structure_is_from": "the Materials Project"}, {"formula": "CaWO4", "space_group": "I4_1/a", "share_of_atoms": 0.3, "formation_energy_eV_per_atom": -2.815, "structure_is_from": "the Materials Project"}, {"formula": "CuO", "space_group": "C2/c", "share_of_atoms": 0.2, "formation_energy_eV_per_atom": -0.813, "structure_is_from": "the Materials Project"}], "energy_above_that_mixture_meV_per_atom": 40}, "structure": {"cell": {"a": 5.474, "b": 5.702, "c": 9.236, "beta": 126.3}, "sites": [["Ca", "4e", 0.2395, 0.0595, 0.7487], ["Cu", "2a", 0, 0, 0], ["W", "2d", 0.5, 0, 0.5], ["O", "4e", 0.1671, 0.1805, 0.4548], ["O", "4e", 0.2727, 0.718, 0.4499], ["O", "4e", 0.3409, 0.0312, 0.2499]], "relaxed_in": "r²SCAN+U (U = 3 eV on Cu and 3 eV on W)", "before_relaxation": {"source": "a calculated one from the Alexandria database", "space_group": "P2_1/c", "cell": {"a": 5.53, "b": 5.759, "c": 9.371, "beta": 125.96}, "sites": [["Ca", "4e", 0.2375, 0.0592, 0.7481], ["Cu", "2a", 0, 0, 0], ["W", "2d", 0.5, 0, 0.5], ["O", "4e", 0.1642, 0.1831, 0.4533], ["O", "4e", 0.2681, 0.7167, 0.447], ["O", "4e", 0.3474, 0.0345, 0.2514]]}}, "notes_on_the_results": {"notes": ["Through its 8 O, Ca shares faces with 1 Cu and 1 W, edges with 4 Ca, 2 Cu and 2 W, and corners with 6 Ca, 1 Cu and 1 W. Through its 6 O, Cu shares faces with 2 Ca, edges with 4 Ca, and corners with 2 Ca and 6 W. Through its 6 O, W shares faces with 2 Ca, edges with 4 Ca, and corners with 2 Ca and 6 Cu.", "The Ca₃WO₆ in the mixture lies 8 meV per atom below a measured form, which is in space group P2_1/c (COD 1563081).", "Another structure of this formula, one from the Materials Project in space group C2, lies 14 meV per atom above the crystal.", "Occupations of the d shells' natural orbitals, out of 1 for each spin, with U = 3 eV on Cu and 3 eV on W: Cu, majority 1.00 × 3, 0.99 × 2 and minority 1.00 × 3, 0.99, 0.29; W, 0.40, 0.39, 0.36, 0.34 × 2 in both spins.", "The electrons with a U may settle in several states, and this is the lowest that a search found in this cell."]}, "run_times": {"relaxation_and_ground_state": ["The learned potential PET-MAD, first guess at the structure, which DFT may not use (20 atoms): 10 s on 4 vCPUs (AMD EPYC).", "r²SCAN+U single point, 10 runs: from 11 s (20 atoms, 36 k-points, light settings) to 31 s (40 atoms, 12 k-points, spin-polarised, light settings) on 4 vCPUs (AMD EPYC), summing to 3.7 min.", "r²SCAN+U single point, 12 runs (spin-polarised): from 10 s (20 atoms, 36 k-points, light settings) to 49 s (40 atoms, 96 k-points) on 16 vCPUs (AMD EPYC), summing to 5.2 min.", "r²SCAN+U search for the lowest filling of the orbitals, 2 runs (spin-polarised, light settings): 42 s (40 atoms, 9 k-points) and 71 s (20 atoms, 12 k-points) on 4 vCPUs (AMD EPYC).", "r²SCAN+U relaxation (20 atoms, 36 k-points, spin-polarised, 6 steps): 14 s on 16 vCPUs (AMD EPYC).", "r²SCAN+U single point with band energies, 4 runs (40 atoms, spin-polarised): from 27 s (18 k-points, bands at 14 k-points) to 92 s (96 k-points, bands at 61 k-points) on 16 vCPUs (AMD EPYC), summing to 4.3 min.", "r²SCAN+U+SOC single point with band energies (40 atoms, 18 k-points, bands at 14 k-points): 5.5 min on 16 vCPUs (AMD EPYC).", "Together these used 4.5 vCPU-hours."]}}